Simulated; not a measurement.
{"formula": "ZrSn2O6", "space_group": "P-31m", "property": "elastic stiffness", "method": {"name": "r²SCAN, from the stresses under strains of about 1% with the atoms relaxed, at 0 K", "program": "dft", "known_error": "In our tests of r²SCAN on semiconductors and insulators without moments, the bulk modulus was typically 6% from the measured one (167 crystals), and the shear modulus 4%, mostly too high (57)."}, "notes": ["The constants are the independent ones, in Voigt's notation, with x along a and y in the plane of a and b.", "The first three moduli are a polycrystal's, as Hill's means of Reuss's and Voigt's bounds, and they give the sound speeds and the Debye temperature. The hydrostatic bulk modulus is a single crystal's, in the limit of zero pressure. The minimum conductivity is Cahill's estimate of what vibrations alone would carry in the same solid fully disordered, at high temperature, and isn't the crystal's.", "An elastically stable crystal can still have unstable vibrations.", "The values leave out spin–orbit coupling.", "The remaining notes are on the crystal's structure and ground state.", "The gap in r²SCAN is typically 20 to 30% too narrow, by our tests."], "structure": {"cell": {"a": 5.266, "c": 4.579}, "sites": [["Zr", "1a", 0, 0, 0], ["Sn", "2d", "1/3", "2/3", 0.5], ["O", "6k", 0.3358, 0, 0.2594]], "relaxed_in": "r²SCAN", "starting_structure": "a calculated one from the Alexandria database"}, "values": {"bulk_modulus_GPa": 202, "shear_modulus_GPa": 102, "young_modulus_GPa": 261, "poisson_ratio": 0.28, "elastically_stable": true, "elastic_constants_GPa": {"C11": 357, "C12": 162, "C13": 147, "C33": 239, "C44": 133, "C15": 11.4}, "density_g_per_cm3": 6.41, "hydrostatic_bulk_modulus_GPa": 198, "bulk_modulus_bounds_GPa": [198, 207], "shear_modulus_bounds_GPa": [97.5, 106], "universal_anisotropy_index": 0.48, "bulk_over_shear_modulus": 1.99, "young_moduli_along_x_y_z_GPa": [246, 246, 155], "linear_compressibilities_along_x_y_z_per_TPa": [1.14, 1.14, 2.79], "longitudinal_sound_speed_km_per_s": 7.26, "transverse_sound_speed_km_per_s": 3.98, "mean_sound_speed_km_per_s": 4.44, "debye_temperature_K": 574, "minimum_lattice_thermal_conductivity_W_per_m_K": 1.6}, "ground_state": {"method": "r²SCAN", "program": "dft", "energy_above_hull_meV_per_atom": 99, "magnetic_order": "none"}, "run_times": {"this_property": ["r²SCAN relaxation in a fixed cell for the elastic constants, 4 runs (9 atoms, 252 k-points, 4 steps): 14 to 25 s each on 4 vCPUs, summing to 80 s."]}}